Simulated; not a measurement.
{"film": "amorphous Ga₂O₃", "defect": "one H in an oxygen vacancy", "method": "Plane-wave PAW DFT in VASP 6.6.1, with the potentials In_d, Ga_d_GW, Zn, O and H, at 450 eV, in a periodic amorphous cell of about 72 metal atoms, made self-consistent at the one k-point (¼, ¼, ¼). Each run begins with a rough one in PBEsol, which in a charged cell gives a BRMIX warning, as it starts from neutral atoms. Every run is a single point at a structure that r²SCAN relaxed in our DFT code, in a cell that a learned potential had quenched. A defect's structure is a minimum from a search about one site. It needn't be the lowest there, nor its charge the stable one. The cell has one defect for about 100 O, and a uniform background cancels any charge. Its O are matched to the perfect film's by the least movement, which also names any vacant site, and a distance from the defect is from the nearest of that site and its H. r²SCAN and LAK are meta-GGAs, and HSE06 is a screened hybrid. A quadrupole coupling, as NMR sees it, is C_Q = eQV_zz/h, where V_zz is the largest principal value in size of the electric field gradient at the nucleus, with the atoms at rest and no spin. η is that tensor's asymmetry, from 0 to 1, and near 1 the sign of C_Q means little. Q is 2.85783 for ²H, −25.58 for ¹⁷O, 772 for ¹¹⁵In, 107 for ⁷¹Ga and 122 for ⁶⁷Zn, in mb (Pyykkö, Mol. Phys. 116, 1328, 2018), the last good to 8%. The cores are frozen, so their polarisation is left out. The atoms described are any H, any hydroxyl's O, the nearest metal to any H on metal and, where electrons are trapped, the nearby metal or pair of metals whose spheres gain most s electrons in r²SCAN. Beside an H, those must also match the metals that hold the electrons in our DFT code. If that leaves no O or no metal, the most changed one is added, which is that within 4 Å whose 1s level the defect moves most, up or down. In, Ga and Zn count as bonded to O within 2.65, 2.35 and 2.5 Å, and to H within 2.45, 2.2 and 2.25, and H to O within 1.3.", "film's_making": "The film is modelled by 8 cubic, periodic and stoichiometric cells of 180 atoms, with no surface and no hydrogen of their own. A learned potential cooled each from a melt, at 10 K/ps from 1,900 to 700 K, at no pressure. r²SCAN relaxed the cells to zero pressure, though a cube keeps a shear stress of about 1 GPa, and aged them: it put a vacancy (neutral, and +2) or a proton at each O, or a hydride beside each metal atom, relaxed, undid that and relaxed again, and kept any form that was over 0.04 eV lower with no O–O or metal–metal bond. A wider search can still find lower ones. A sputtered or ALD film isn't made so, and its structure may differ.", "known_errors": "Against PySCF's r²SCAN with all electrons in 11 small molecules, the gradients at In, Ga and Zn were on average 10 to 12% too small with the usual potentials, and 2 to 4% with semicore ones, which free the next s and p shells. With either they were about 4% too small at O, and 3% too large at H. In four cells of amorphous InGaZnO₄, semicore potentials raised In's by 10%, Ga's by 9% and Zn's by 4%. No value here is corrected for that. In five defects' cells with the usual potentials, a cutoff of 600 eV or four k-points moved an element's in r²SCAN by under 1% on average. No larger cell was tried, and no second code has repeated a film.", "lab_check": "Against seven measured couplings of Zn, Ga and O in crystalline oxides and hydroxides, r²SCAN's median miss was 20%, which misses our bar of 15%, LAK's 20% and HSE06's 18%. r²SCAN's were 20 to 26% too small at three Ga, 43% at the one Zn, and up to 17% too large at three O. With semicore potentials, which we tried afterwards, its median miss was 18%. We found none at In or H, or in a film.", "series": "Quadrupole couplings: single H atoms in oxygen vacancies in amorphous Ga₂O₃", "cell": {"name": "cell 4, site 104", "atoms_with_no_defect": "Ga72 O108", "side_Å": 12.82, "film's_density_g/cm³": 5.26}, "charge": "+1", "hydrogen_is": "H on metal", "metals_about_the_vacant_site_in_the_perfect_film": "Ga3", "atoms_within_4_Å_of_the_defect_or_described_below,_by_their_numbers_in_this_cell,_xyz_in_Å": "the vacant site: -0.29 0.00 0.15; H 179: 0.00 0.00 0.00; Ga 26: 0.86 -0.69 -1.18; Ga 65: -0.13 1.69 0.51; O 147: -2.02 0.63 0.97; Ga 32: -1.61 -1.08 1.40; O 129: 1.84 -0.66 1.64; O 158: -0.38 2.28 -1.41; O 138: 2.60 -0.25 -0.77; O 154: 0.28 1.34 2.50; O 94: -1.09 -2.65 0.60; O 83: 1.80 2.19 0.40; O 80: 0.62 0.13 -2.81; O 117: 0.57 -2.49 -1.37; O 77: -1.73 -1.28 -2.07; O 116: -0.63 -1.49 2.92; Ga 52: 2.92 0.77 1.05; Ga 54: 0.86 -0.26 3.28; O 86: -1.01 3.14 1.21; Ga 50: -1.42 -2.91 -1.24; Ga 18: -3.15 -0.08 -2.15; Ga 57: 2.61 -2.32 1.28; O 156: -3.33 1.55 -1.31; Ga 40: 0.81 2.18 -2.97; O 99: -3.43 -1.32 1.90; Ga 21: -0.81 -0.69 -3.70; Ga 56: -3.70 0.60 1.85; Ga 71: -2.08 2.87 -1.80", "nuclei": [{"nucleus": "²H of atom 179", "is": "an H on metal", "neighbours_(and_how_many_O_each_metal_has)": "Ga at 1.61 Å (3 O), Ga at 1.77 Å (5 O); nearest O at 2.33 and 2.56 Å", "C_Q_MHz": {"r²SCAN": 0.083, "LAK": 0.085, "HSE06": 0.085}, "η": {"r²SCAN": 0.42, "LAK": 0.42, "HSE06": 0.43}}, {"nucleus": "¹⁷O of atom 156", "is": "the most changed O within 4 Å", "neighbours_(and_how_many_O_each_metal_has)": "Ga at 1.84 Å (4 O), Ga at 1.85 Å (4 O), Ga at 1.88 Å (4 O)", "from_the_defect_Å": 3.72, "in_the_perfect_film": "Ga at 1.81 Å (4 O), Ga at 1.83 Å (4 O), Ga at 1.92 Å (5 O)", "moved_from_there_Å": 0.15, "in_the_perfect_film_in_r²SCAN": {"C_Q_MHz": 6.0, "η": 0.41}, "C_Q_MHz": {"r²SCAN": 6.36, "LAK": 6.01, "HSE06": 6.52}, "η": {"r²SCAN": 0.24, "LAK": 0.26, "HSE06": 0.23}}, {"nucleus": "⁷¹Ga of atom 26", "is": "the nearest metal to an H on metal", "neighbours": "O at 1.83, 1.84 and 1.85 Å; H at 1.61 Å; nearest metal Ga at 2.91 Å", "from_the_defect_Å": 1.61, "in_the_perfect_film": "O at 1.82, 1.84, 1.86 and 1.88 Å; nearest metal Ga at 2.82 Å", "moved_from_there_Å": 0.23, "in_the_perfect_film_in_r²SCAN": {"C_Q_MHz": 14.0, "η": 0.49}, "C_Q_MHz": {"r²SCAN": 6.6, "LAK": 6.7, "HSE06": 7.1}, "η": {"r²SCAN": 0.46, "LAK": 0.48, "HSE06": 0.48}}], "other_atoms_within_4_Å": {"columns": "the atom (and its neighbours), its distance from the defect in Å, C_Q in MHz in the perfect film in r²SCAN, the same here in r²SCAN, LAK and HSE06, and η here in r²SCAN", "rows": ["Ga 65 (5 O and 1 H, was 5 O) 1.74 -17.6 -15.8 -16.2 -16.1 0.49", "O 147 (Ga3) 2.02 4.90 5.85 5.54 6.01 0.51", "Ga 32 (4 O, was 5 O) 2.11 17.1 -27.5 -27.6 -28.8 0.44", "O 129 (Ga3) 2.56 5.79 5.58 5.31 5.70 0.23", "O 158 (Ga3) 2.70 6.71 6.57 6.24 6.76 0.08", "O 138 (Ga3) 2.72 4.93 3.97 3.70 4.15 0.23", "O 154 (Ga3) 2.76 -4.57 5.91 5.60 6.05 0.38", "O 94 (Ga3) 2.80 5.48 6.56 6.24 6.71 0.06", "O 83 (Ga3) 2.86 5.71 6.49 6.12 6.65 0.34", "O 80 (Ga3) 2.88 3.39 4.77 4.50 4.93 0.14", "O 117 (Ga3) 2.90 5.68 5.90 5.59 6.06 0.58", "O 77 (Ga3) 2.94 4.40 4.82 4.52 5.01 0.42", "O 116 (Ga4) 3.16 2.67 2.60 2.49 2.70 0.50", "Ga 52 (5 O, was 4 O) 3.20 -8.6 -6.1 -6.2 -6.3 0.65", "Ga 54 (5 O) 3.34 -3.3 13.3 13.4 13.6 0.32", "O 86 (Ga3) 3.40 4.85 5.36 5.03 5.55 0.05", "Ga 50 (5 O) 3.42 -10.5 -12.8 -13.1 -13.4 0.86", "Ga 18 (4 O, was 5 O) 3.67 10.8 17.4 17.6 18.1 0.25", "Ga 57 (4 O) 3.72 35.1 30.4 30.4 31.2 0.26", "Ga 40 (5 O, was 4 O) 3.77 -9.3 7.9 7.9 8.1 0.25", "O 99 (Ga3, was Ga4) 3.83 -1.84 3.38 3.15 3.52 0.77", "Ga 21 (5 O) 3.85 -29.3 -25.8 -26.0 -26.8 0.64", "Ga 56 (4 O, was 5 O) 3.86 17.1 -27.2 -27.3 -28.4 0.46", "Ga 71 (4 O) 3.91 10.4 9.5 9.6 10.1 0.59"]}, "run_times": ["r²SCAN ground state, with core levels and field gradients, in VASP, 2 runs (180 atoms): 483 to 599 s each on 16 vCPUs (Intel Xeon).", "LAK ground state, with core levels and field gradients, in VASP (180 atoms): 964 s on 16 vCPUs (AMD EPYC).", "HSE06 ground state, with core levels and field gradients, in VASP (180 atoms): 3,328 s on 16 vCPUs (Intel Xeon)."]}